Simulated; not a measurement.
{"formula": "C13H9BrF5N", "space_group": "Pc", "property": "band gap", "method": {"name": "HSE06, without phonons or spin–orbit coupling, but for the values that name the coupling", "program": "dft", "known_error": "In our tests on crystals of molecules or rare-gas atoms, HSE06's gap was 2 to 4.6 eV narrower than our G₀W₀'s and 3.8 narrower than one measured band gap, though 0.3 above one edge of absorption."}, "values": {"band_gap_eV": 4.87, "gap_type": "direct", "valence_top_at": "Γ", "conduction_bottom_at": "Γ", "least_direct_gap_eV": 4.87, "band_gap_with_spin_orbit_eV": 4.77}, "structure": {"cell": {"a": 11.246, "b": 7.647, "c": 7.74, "beta": 100.54}, "sites": [["C", "2a", 0, 0.115, 0], ["C", "2a", 0.0149, 0.312, 0.7613], ["C", "2a", 0.1188, 0.1523, 0.0781], ["C", "2a", 0.1334, 0.3504, 0.8379], ["C", "2a", 0.1832, 0.2707, -0.0044], ["C", "2a", 0.3962, 0.2039, 0.9884], ["C", "2a", 0.5245, 0.2342, 0.0752], ["C", "2a", 0.5753, 0.1392, 0.2235], ["C", "2a", 0.6006, 0.349, 0.0083], ["C", "2a", 0.6949, 0.1581, 0.3045], ["C", "2a", 0.7212, 0.3687, 0.0858], ["C", "2a", 0.769, 0.2726, 0.2342], ["C", "2a", 0.9481, 0.1951, 0.8429], ["H", "2a", 0.1599, 0.0914, 0.2012], ["H", "2a", 0.1867, 0.4409, 0.7763], ["H", "2a", 0.3255, 0.4437, 0.0541], ["H", "2a", 0.324, 0.2887, 0.2088], ["H", "2a", 0.3718, 0.0667, -0.0006], ["H", "2a", 0.3817, 0.2406, 0.85], ["H", "2a", 0.8551, 0.1661, 0.7834], ["H", "2a", 0.9487, 0.0227, 0.0628], ["H", "2a", 0.9756, 0.3734, 0.6381], ["N", "2a", 0.309, 0.3097, 0.0724], ["Br", "2a", 0.3444, 0.2827, 0.4979], ["F", "2a", 0.5081, 0.0226, 0.2897], ["F", "2a", 0.5597, 0.4414, 0.8638], ["F", "2a", 0.7389, 0.0664, 0.4491], ["F", "2a", 0.7913, 0.4805, 0.0183], ["F", "2a", 0.8841, 0.2908, 0.3092]], "relaxed_in": "r²SCAN+rVV10", "starting_structure": "a measured one from the Crystallography Open Database"}, "ground_state": {"method": "r²SCAN+rVV10", "program": "dft", "energy_above_hull_meV_per_atom": 313, "band_gap_eV": 4.01, "magnetic_order": "none"}, "notes_on_the_results": {"notes": ["The gap with spin–orbit coupling is HSE06's, less the 0.10 eV that the coupling takes from the gap in r²SCAN on this structure."]}, "run_times": {"this_property": ["HSE06 single point with band energies (58 atoms, 12 k-points, bands at 8 k-points): 46 s on 32 vCPUs (Intel Xeon).", "r²SCAN single point, 2 runs (58 atoms): 12 s (18 k-points) and 17 s (60 k-points) on 16 vCPUs (AMD EPYC).", "r²SCAN single point with band energies, 2 runs (58 atoms, 18 k-points): 19 s (bands at 21 k-points) and 55 s (bands at 68 k-points) on 16 vCPUs.", "r²SCAN+SOC single point with band energies (58 atoms, 18 k-points, with a search for the band edges over many further k-points): 2.5 min on 16 vCPUs (AMD EPYC).", "Together these used 91 vCPU-minutes.", "Of these, the runs added for a study of the band edges with spin–orbit coupling (methods run: r²SCAN, r²SCAN+SOC) used 67 vCPU-minutes.", "A calculation may also rest on runs that weren't added for it."]}}